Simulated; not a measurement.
{"formula": "K2NiP2O6", "space_group": "R-3m", "property": "altermagnetism and spin splitting", "method": {"name": "r²SCAN+U (U = 2.4 eV on Ni)", "program": "dft", "known_error": "Its classing of a given order agreed with a second analysis for all 137 antiferromagnets in our tests, so it is as sure as the calculated order and structure."}, "notes": ["The remaining notes are on the crystal's structure and ground state.", "In our tests on oxides of divalent Mn or Ni, the gap in r²SCAN with a U was mostly too narrow, by up to 1.8 eV.", "r²SCAN+U can choose the wrong magnetic order, or give one to a crystal that really has none."], "caution": "The crystal's structure or ground state is in some doubt; see the notes after the results.", "structure": {"cell": {"a": 5.504, "c": 16.221}, "sites": [["K", "6c", 0, 0, 0.2249], ["Ni", "3a", 0, 0, 0], ["P", "6c", 0, 0, 0.4329], ["O", "18h", 0.155, 0.845, 0.5916]], "relaxed_in": "r²SCAN+U (U = 2.4 eV on Ni)", "starting_structure": "a calculated one from the Alexandria database"}, "values": {"is_altermagnet": false, "largest_spin_moment_within_a_sphere_μB": 1.76}, "ground_state": {"method": "r²SCAN+U", "program": "dft", "energy_above_hull_meV_per_atom": 86, "magnetic_order": "antiferromagnetic"}, "notes_on_the_results": {"notes": ["In the calculated order, spins are parallel out to 5.50 Å, and opposed in all of the Ni–Ni pairs at 6.27 Å and in all at 8.34 Å. The real crystal's pattern can be another.", "It isn't an altermagnet, since a translation takes one spin's atoms to the other's, which makes the two spins' bands the same at every k-point. None of the orders that were searched is one.", "The remaining notes are on the crystal's structure and ground state.", "The lowest calculated mixture of competing phases rests on the fitted energy of Ni, with which that metal's compounds are usually off by 0.1 eV for each of its atoms, and seldom by over 0.3. Alloys and other metal-rich compounds of Ni are left out in r²SCAN+U, and one of them might lower the mixture."]}}